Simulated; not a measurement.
{"step": "Rh(CH2CHCHCH2)(Cp)* → Rh(cyclo[CCHCHCHCH])(CH2CHCHCH2)* + H*", "abbreviations": {"Cp": "cyclopentadienyl, C5H5"}, "face": "Rh(211)", "about": "Part of a network of reactions for the thermal atomic layer deposition of Rh on itself. The slab was cut from the crystal at rev-vdW-DF2's lattice (a = 3.811 Å), and is 8.4 Å thick, with its lowest 50% of atoms held. It has (111) terraces three atoms wide, between (100) steps. In rev-vdW-DF2's tests of this slab with Cl, CO and an adatom, a finer k-mesh than the energies' moved an energy of adsorption by up to 0.02 eV (1.3%), a wider cell (where the site was the same) by 0.006 eV (0.4%), and more held layers by 0.03 eV (1.7%), where the percentages are of those energies' mean size. The clean slab has no moment in rev-vdW-DF2, but r²SCAN+rVV10 has a magnetic state that is 2 meV an atom lower, which isn't used.", "method": "Plane-wave PAW DFT in our DFT code. rev-vdW-DF2 made the structures and vibrations, from starts that learned potentials proposed, and r²SCAN+rVV10, optB88-vdW and RPBE are single points on those structures. optB88-vdW is close kin to rev-vdW-DF2, so their agreement shows little, and RPBE has no dispersion, so it binds large fragments too weakly. A star marks what is adsorbed. Each fragment is alone in its cell on a clean face, where a film that grows is crowded and rough. Energies are electronic, with no zero-point energy unless they say so. The slab is Rh120, with its lowest 60 atoms held, in a cell of 1.78 nm² by 25 Å, with a dipole correction. Its k-mesh is 2×2 shifted for structures and 2×2 shifted for energies, which are extrapolated from a Gaussian smearing of 0.2 eV. Each energy had a search for lower electronic states. rev-vdW-DF2's also tested for a magnet, and the other methods have spin only where it found one. Wavenumbers are with the slab held still, so by the reduced mass the stretch of a bond to one of its atoms is too low, by up to about half where that atom is much the lighter. Reactants and products are each at their lowest found, and apart, from runs that aren't among those timed here. For a metal complex that any cycle doses, a whole silane, H2, O2, O3 and N2O, that is only among the forms in which it lands from the gas. Free molecules and solids were relaxed in rev-vdW-DF2 too, in cells and meshes of their own, and each method has one cutoff for them and the slab. Atoms count as bonded within 1.22 times the sum of their covalent radii plus 0.1 Å, and hollows of different stacking aren't told apart.", "search": "The learned potential PET-MAD began 18 scans and 40 guesses with the bonds half made, and refined the lowest, which it also tried at 24 other places. Another learned potential climbed from 32 copies of the lowest tops. DFT tried 3 of the lowest paths, and a lower one may exist. Moves between sites and conformers are taken to be faster than the step. One calculator jumped between all these structures, which is the likely cause of any warning on its trajectory's energy.", "known_errors": ["Against 15 barriers of small molecules on Ru, Rh, Ir and NiAl, derived from measurements (three are those of functionals that match molecular beams, one of them RPBE), the mean absolute error was 0.41 eV (46% of the mean size) in rev-vdW-DF2, 0.50 (55%) in r²SCAN+rVV10, 0.35 (39%) in optB88-vdW and 0.16 (18%) in RPBE. On average rev-vdW-DF2 put the 7 from the gas 0.56 eV (77%) too low, the 5 splittings on the surface 0.29 eV (31%) too low and the 3 recombinations 0.28 eV (22%) too high. In rev-vdW-DF2, 29 differences between them of over 0.2 eV (0.87 on average) were 58% off, and 86% had the right sign. So rev-vdW-DF2 missed our pass mark (0.2 eV and 25%, with differences under 50% off and 85% right in sign). RPBE met it. Trends between faces are barely tested. No measured case had a halogen, a precursor or a large ligand, or was on Mo or a silicide.", "In all 26 whole reactions that were checked against tabulated enthalpies (of metal halides, carbonyls and RuO₄), all four methods put the way from the gaseous precursor to the film too far uphill, by a mean 1.6 to 1.9 eV a molecule (47% to 57% of the mean size). Their spread doesn't show this error, and how it's shared among the steps is unknown.", "A random 162 steps were searched again on PET-MAD alone, about three times as hard and from another seed. In rev-vdW-DF2 its top was over 0.1 eV lower (about 14% of a typical barrier) in 24, and that much higher in 11. Only 10 of the lower ones were converged saddles that lead to the products, and those were at most 0.5 eV lower.", "As a test of the program alone, VASP made r²SCAN+rVV10 single points on the same structures for 1099 steps of smaller fragments without spin. Its barriers differed from our DFT code's by a mean 0.004 eV (0.6% of their mean size), and by at most 0.03."], "outcome": "The top is a saddle that was converged on DFT's forces, with a negative curvature along its mode. DFT relaxations from its two sides gave the structures before and after it. Those could stop at 0.05 eV/Å, so either may be a shelf and no true minimum.", "top_above_the_reactants_eV": {"rev-vdW-DF2": 0.51, "r²SCAN+rVV10": 0.5, "optB88-vdW": 0.61, "RPBE": 0.59, "range": "0.11 eV, 20% of their mean size (0.11 eV without RPBE)"}, "top_above_the_free_molecule_eV": {"rev-vdW-DF2": -3.33, "r²SCAN+rVV10": -3.88, "optB88-vdW": -3.18, "RPBE": -0.66, "range": "3.22 eV, 117% of their mean size (0.70 eV without RPBE)", "signs": "agree"}, "reaction_energy_eV": {"rev-vdW-DF2": -0.98, "r²SCAN+rVV10": -1.06, "optB88-vdW": -0.87, "RPBE": -1.02, "range": "0.19 eV, 19% of their mean size (0.19 eV without RPBE)", "signs": "agree"}, "rates": {"about": "By transition-state theory, at kT/h over the highest in free energy of the top and the two sides, with no tunnelling, diffusion or count of equivalent paths. Where two fragments meet, a constant is per site, and is to be multiplied by both coverages. The adsorbate's atoms vibrate harmonically on a rigid slab, with imaginary modes and those under 50 cm⁻¹ raised to that, which understates the entropy of what is loosely bound.", "°C": [200, 300, 400], "forward": {"rev-vdW-DF2_zero_point_change_to_the_top_eV": -0.12, "rev-vdW-DF2_prefactor_over_the_top_at_300_°C_per_s": "4.2e+12", "log10_rate_constant_per_s": {"rev-vdW-DF2": [8.5, 9.2, 9.8], "r²SCAN+rVV10": [8.5, 9.3, 9.8], "optB88-vdW": [7.4, 8.3, 9.0], "RPBE": [7.6, 8.5, 9.2], "range": [1.1, 1.0, 0.8], "range_without_RPBE": [1.1, 1.0, 0.8]}}, "backward": {"rev-vdW-DF2_zero_point_change_to_the_top_eV": -0.04, "rev-vdW-DF2_prefactor_over_the_top_at_300_°C_per_s": "5.8e+12", "log10_rate_constant_per_s": {"rev-vdW-DF2": [-2.8, 0.0, 1.9], "r²SCAN+rVV10": [-3.6, -0.7, 1.4], "optB88-vdW": [-2.7, 0.1, 2.0], "RPBE": [-4.0, -1.1, 1.0], "range": [1.3, 1.2, 1.0], "range_without_RPBE": [0.9, 0.8, 0.6]}}, "from_the_gas": {"about": "Of an ideal gas that is trapped at every collision, and then either leaves or takes this step, on 15 sites a nm².", "collisions_per_site_and_s_at_10_Pa": [5400.0, 4900.0, 4500.0], "log10_chance_per_collision": {"rev-vdW-DF2": [0.0, 0.0, 0.0], "r²SCAN+rVV10": [0.0, 0.0, 0.0], "optB88-vdW": [0.0, 0.0, 0.0], "RPBE": [0.0, 0.0, 0.0], "range": [0.0, 0.0, 0.0], "range_without_RPBE": [0.0, 0.0, 0.0]}}}, "in_rev-vdW-DF2": {"apart": {"Rh(CH2CHCHCH2)(Cp)*": "Rh to 5 Rh; C to 2 Rh; C to 1 Rh (×4)", "Rh(cyclo[CCHCHCHCH])(CH2CHCHCH2)*": "Rh to 5 Rh; C to 2 Rh (×2); C to 1 Rh (×5)", "H*": "H to 2 Rh"}, "along_the_path": {"before": {"eV_against_the_top_on_the_structures_mesh": -0.41, "parting_C14–H15_Å": 1.13, "bonded": "Rh to 5 Rh; C to 2 Rh (×3); C to 1 Rh (×2); H to 1 Rh"}, "top": {"eV_against_the_top_on_the_structures_mesh": 0.0, "parting_C14–H15_Å": 1.64, "bonded": "Rh to 5 Rh; C to 2 Rh (×2); C to 1 Rh (×3); H to 1 Rh"}, "after": {"eV_against_the_top_on_the_structures_mesh": -0.56, "parting_C14–H15_Å": 2.78, "bonded": "Rh to 5 Rh; C to 2 Rh (×2); C to 1 Rh (×3); H to 2 Rh"}}, "at_the_top": {"bonds_to_the_slab_Å": {"Rh1–Rh(s)": [2.63, 2.67, 2.69, 2.69, 2.82], "C2–Rh(s)": [2.17, 2.34], "C5–Rh(s)": [2.27], "C7–Rh(s)": [2.19], "C12–Rh(s)": [2.16], "C14–Rh(s)": [2.04, 2.13], "H15–Rh(s)": [1.63]}, "own_bonds_Å": {"C2–C5": 1.46, "C5–C7": 1.44, "Rh1–C9": 2.14, "C7–C9": 1.47, "C12–C14": 1.46, "Rh1–C16": 2.35, "C14–C16": 1.48, "Rh1–C18": 2.15, "C16–C18": 1.43, "Rh1–C20": 2.44, "C12–C20": 1.45, "C18–C20": 1.43}, "bader_charge_e": -0.28, "bader_charges_e": {"Rh1": 0.23, "C2": -0.2, "C5": -0.09, "C7": -0.05, "C9": -0.09, "C12": -0.09, "C14": -0.18, "C16": -0.07, "C18": -0.08, "C20": -0.08}, "work_function_eV": {"clean": 5.14, "with_it": 4.48}, "d_band_centre_of_the_bonded_atoms_when_clean_eV": -1.72, "largest_move_of_a_slab_atom_Å": 0.19, "wavenumbers_cm-1": "800i 76 87 102 135 144 152 162 201 207 224 264 295 329 339 368 395 421 454 547 570 574 584 646 721 765 786 802 816 822 868 877 925 956 968 980 986 1012 1027 1054 1060 1117 1136 1212 1235 1270 1331 1346 1359 1361 1382 1410 1819 2608 2923 2967 2981 2991 3005 3071 3101 3112 3126", "structure_Å": "Rh1 0.00 0.00 0.89; C2 3.22 3.74 1.76; H3 3.77 4.43 2.42; H4 3.56 2.68 1.99; C5 1.79 3.94 1.61; H6 1.44 4.96 1.80; C7 0.75 2.96 1.48; H8 -0.26 3.39 1.48; C9 0.81 1.61 2.04; H10 0.12 1.55 2.91; H11 1.82 1.30 2.34; C12 -1.90 -1.97 2.17; H13 -2.90 -2.30 2.46; C14 -0.91 -2.77 1.47; H15 -0.89 -4.39 1.70; C16 0.40 -2.14 1.78; H17 1.36 -2.59 1.52; C18 0.21 -1.09 2.73; H19 0.97 -0.65 3.37; C20 -1.20 -0.87 2.82; H21 -1.68 -0.14 3.47; Rh(s) -0.28 1.49 -1.33; Rh(s) 0.28 -1.16 -1.45; Rh(s) 2.12 0.57 -0.66; Rh(s) -2.47 1.05 0.03; Rh(s) -1.97 -1.59 0.05; Rh(s) 3.99 2.34 0.05; Rh(s) 3.51 5.00 0.03; Rh(s) 1.52 3.25 -0.54; Rh(s) -1.30 -4.26 0.13"}}, "notes": ["Whatever has over nine atoms other than H is in a wider cell than the rest. Each energy is taken against its own cell's clean slab."], "doubts": ["Some of these results are doubtful; see the notes after them."], "notes_on_the_results": {"doubts": ["Rh(cyclo[CCHCHCHCH])(CH2CHCHCH2)* has a ring that lies on the slab, and holds its Rh by only one carbon, so it's well on the way to splitting."]}, "run_times": ["a search for a fragment's poses with the learned potential PET-MAD (141 atoms): 1,648 s on 16 vCPUs (AMD EPYC).", "a search for a step's saddles with the learned potential PET-MAD (141 atoms): 2,630 s on 16 vCPUs (AMD EPYC).", "rev-vdW-DF2 search for a saddle and its ends in our DFT code, with the learned potential PET-MAD choosing the steps, 2 runs (141 atoms): 1,259 to 2,847 s each on 16 vCPUs (AMD EPYC).", "rev-vdW-DF2 relaxation of a slab in our DFT code (120 atoms): 124 s on 16 vCPUs (AMD EPYC).", "rev-vdW-DF2 single point on a slab in our DFT code, with a search for lower electronic states, 3 runs (120 to 141 atoms): 351 to 678 s each on 16 vCPUs (AMD EPYC, Intel Xeon).", "r²SCAN+rVV10 single point on a slab in our DFT code, with a search for lower electronic states, 2 runs (120 to 141 atoms): 295 to 394 s each on 16 vCPUs (AMD EPYC).", "optB88-vdW single point on a slab in our DFT code, with a search for lower electronic states, 2 runs (120 to 141 atoms): 80 to 85 s each on 16 vCPUs (AMD EPYC).", "RPBE single point on a slab in our DFT code, with a search for lower electronic states, 2 runs (120 to 141 atoms): 84 to 174 s each on 16 vCPUs (AMD EPYC, Intel Xeon).", "searches for saddles and their ends with a learned potential, and not DFT (141 atoms): 20 s on one shared H100.", "rev-vdW-DF2 force constants of an adsorbate by finite differences in our DFT code, 4 runs (141 atoms): 1,575 to 2,043 s each on 16 vCPUs (AMD EPYC, Intel Xeon)."]}